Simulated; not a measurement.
{"material": "RuAl(110) on Mg-ended KMgF₃(001) (cubic perovskite structure)", "family": "metal films on oxides and halides", "design": {"metal": "RuAl(110)", "substrate": "KMgF3(001):Mg"}, "interface": "RuAl(110) on Mg-ended KMgF₃(001) (cubic perovskite structure)", "metal_structure": "caesium chloride", "model": "A clean film on a clean face, at 0 K. It is strained to a common cell with at least six of its atoms to a layer, and never to a smaller one or a multiple of that, even where the two lattices match, so it usually meets the face at many different sites. The work of adhesion is the work to part them, or twice the metal's surface energy if that is less. The contact angle follows from it by the Young–Dupré equation.", "method": "r²SCAN+rVV10 with PAW at 450 eV, in the DFT code. The learned potential PET-MAD searched for the face's reconstruction and the film's placing, and DFT relaxed the lowest that it found, with the ceramic's lower half held and the film's outer layers rigid. There is no dipole correction. Each material's crystal and surface energy, and an insulator's band edges, were calculated once beforehand, and aren't among this design's timed runs.", "check_against_measurements": {"summary": "The work of adhesion was compared with published wetting, mostly read at second hand (Harding 1970, Ogino 1973, Li 1992, Gladkikh 2015, and others). Nearly all is of liquid drops, whose works were divided by 0.78, the median ratio of the liquids' measured tensions to the calculated surface energies. On 46 pairs, changes were 0.73 J/m² off, against 0.84 for predicting none, but changes of substrate alone were no better than predicting none, and Fe, Co and Ni on silica came out about 1 J/m² too low. So the least change is supported only for a change of metal. A single contact angle, fitted to all pairs, does better, at 0.60. Pairs that reacted in the laboratory were left out, though some are allowed here, such as Ti on MgO. The angle was not scored, and the height and the barrier are unchecked. Three pairs that were found later, on Y₂O₃ and BaTiO₃, were missed by 0.4 to 0.6 J/m², and leave those figures nearly as they are. Only 16 of the listed crystals were compared, so the rest are unchecked, as are films of Sb, Bi and compounds.", "properties": {"work of adhesion": {"bar": "missed, with an error in a change of 0.73 J/m² where at most 0.45 was allowed, and 73% of signs right where 80% were needed", "least_change_taken_as_resolved": "0.8 J/m²"}}, "failed": {"a work of adhesion's change between two substrates": "an error in a change of 0.68 J/m², against a bar of 0.45 and 0.60 for predicting no change"}}, "known_limit": "The work to part is the strained film's, while the metal's surface energy is the unstrained one. The contact angle, the cap on the work of adhesion and any interface energy therefore mix the two, and may be biased where the strain changes the film's area by over 5%, as it does in this cell. The size of that bias wasn't calculated.", "warnings": ["This face's ending names its highest atoms, or an ionic crystal's highest cation, which needn't make up its whole outer plane.", "The film is perfectly ordered, and none of its elements is let gather at a face. Its contact angle is only formal."], "work_of_adhesion_J_per_m2": 0.52, "work_to_part_J_per_m2": 0.52, "work_to_part_before_sides_relax_J_per_m2": 0.64, "work_to_part_by_PET_MAD_J_per_m2": 0.37, "contact_angle_degrees": 144, "metal_surface_energy_J_per_m2": 2.7, "ceramic_surface_energy_mean_of_both_faces_J_per_m2": 0.71, "first_layer_above_highest_ceramic_atom_angstrom": 2.62, "first_layer_to_nearest_ceramic_atom": {"Al–K": {"least_angstrom": 4.83, "mean_angstrom": 5.09}, "Al–F": {"least_angstrom": 3.26, "mean_angstrom": 3.32}, "Al–Mg": {"least_angstrom": 3.04, "mean_angstrom": 3.29}, "Ru–K": {"least_angstrom": 4.98, "mean_angstrom": 5.04}, "Ru–F": {"least_angstrom": 2.52, "mean_angstrom": 2.86}, "Ru–Mg": {"least_angstrom": 3.21, "mean_angstrom": 3.3}}, "in_the_top_angstrom_of_a_cell_of_the_bare_face": "2 F and 1 Mg", "area_angstrom2": 47.1, "film_principal_strains": [-0.0018, -0.0589], "angle_as_laid_between_film_shortest_in_plane_bond_and_face_shortest_repeat_degrees": 11.3, "k_mesh": [5, 3, 1], "electron_barrier_with_HSE06_edges_eV": 4.55, "ceramic_HSE06_gap_on_its_mesh_eV": 9.72, "barrier_range_over_the_middle_atoms_eV": 0.11, "barrier_definition": "The bulk's HSE06 conduction edge, lined up on the electrostatic potential at the slab's middle atoms, less the slab's r²SCAN+rVV10 Fermi level. The range is the span of those atoms' line-ups. That span is between single sites of a thin, relaxed slab, and isn't the mean's error. In 173 test designs the innermost atoms alone moved the mean by at most about 0.25 eV.", "bulk_HSE06_and_r2SCAN_edges_seconds_on_16_CPUs": 21, "crystals": ["KMgF₃ is indexed in Pm-3m, with a = 3.962 Å, as DFT relaxed it. It started from the Crystallography Open Database's entry 9006966, which PET-MAD relaxed first.", "RuAl is indexed in Pm-3m, with a = 2.977 Å, as DFT relaxed it. It started from the Crystallography Open Database's entry 1527371, which PET-MAD relaxed first."], "structure_relaxed_by_PET_MAD": {"cell_angstrom": [[3.962, 3.962, 0.0], [-7.924, 3.962, 0.0], [0.0, 0.0, 30.076]], "elements": ["K", "K", "K", "F", "F", "F", "Mg", "Mg", "Mg", "F", "F", "F", "F", "F", "F", "K", "K", "K", "F", "F", "F", "Mg", "Mg", "Mg", "F", "F", "F", "F", "F", "F", "K", "K", "K", "F", "F", "F", "Mg", "Mg", "Mg", "F", "F", "F", "F", "F", "F", "Al", "Al", "Al", "Al", "Ru", "Ru", "Ru", "Ru", "Al", "Al", "Al", "Al", "Ru", "Ru", "Ru", "Ru", "Al", "Al", "Al", "Al", "Ru", "Ru", "Ru", "Ru", "Al", "Al", "Al", "Al", "Ru", "Ru", "Ru", "Ru"], "positions_angstrom": [[-3.962, 3.962, 5.567], [-7.924, 3.962, 5.567], [0.0, 3.962, 5.567], [-1.981, 5.943, 5.5], [1.981, 1.981, 5.5], [-1.981, 1.981, 5.5], [-1.981, 5.943, 7.466], [1.981, 1.981, 7.466], [-1.981, 1.981, 7.466], [-3.962, 5.943, 7.494], [0.0, 1.981, 7.494], [-3.962, 1.981, 7.494], [-1.981, 3.962, 7.494], [-5.943, 3.962, 7.494], [1.981, 3.962, 7.494], [-3.962, 3.962, 9.465], [0.0, 0.0, 9.465], [0.0, 3.962, 9.465], [-1.981, 5.943, 9.465], [1.981, 1.981, 9.465], [-1.981, 1.981, 9.465], [-1.985, 5.942, 11.447], [1.973, 1.986, 11.443], [-1.978, 1.974, 11.444], [-3.972, 5.942, 11.483], [-0.002, 1.979, 11.462], [-3.959, 1.978, 11.485], [-1.985, 3.954, 11.486], [-5.949, 3.967, 11.484], [1.977, 3.96, 11.464], [-3.968, 3.958, 13.458], [0.017, -0.024, 13.442], [-0.024, 3.98, 13.443], [-1.993, 5.945, 13.444], [1.914, 2.039, 13.474], [-1.919, 1.911, 13.47], [-1.986, 5.938, 15.416], [1.978, 1.973, 15.417], [-1.993, 1.983, 15.413], [-3.976, 5.935, 15.416], [-0.007, 1.972, 15.642], [-3.963, 1.981, 15.393], [-1.989, 3.95, 15.393], [-5.948, 3.965, 15.418], [1.96, 3.96, 15.64], [1.455, 6.441, 18.305], [-1.542, 9.439, 18.317], [3.416, 8.442, 18.203], [-3.504, 7.439, 18.207], [1.94, 3.975, 18.053], [-1.013, 6.972, 18.161], [3.922, 5.959, 18.053], [0.926, 8.911, 18.16], [2.92, 4.974, 20.254], [-0.049, 7.944, 20.324], [4.905, 6.951, 20.256], [-2.03, 5.962, 20.29], [0.447, 5.453, 20.347], [-2.541, 8.44, 20.352], [2.441, 7.446, 20.347], [-0.546, 10.435, 20.351], [1.436, 6.456, 22.471], [-1.535, 9.427, 22.471], [3.418, 8.437, 22.471], [-3.516, 7.446, 22.471], [1.932, 3.979, 22.471], [-1.04, 6.951, 22.471], [3.913, 5.96, 22.471], [0.941, 8.932, 22.471], [2.922, 4.97, 24.576], [-0.049, 7.942, 24.576], [4.903, 6.951, 24.576], [-2.03, 5.96, 24.576], [0.446, 5.465, 24.576], [-2.526, 8.437, 24.576], [2.427, 7.446, 24.576], [-0.545, 10.418, 24.576]]}, "structure_relaxed_by_DFT": {"cell_angstrom": [[3.962, 3.962, 0.0], [-7.924, 3.962, 0.0], [0.0, 0.0, 30.076]], "elements": ["K", "K", "K", "F", "F", "F", "Mg", "Mg", "Mg", "F", "F", "F", "F", "F", "F", "K", "K", "K", "F", "F", "F", "Mg", "Mg", "Mg", "F", "F", "F", "F", "F", "F", "K", "K", "K", "F", "F", "F", "Mg", "Mg", "Mg", "F", "F", "F", "F", "F", "F", "Al", "Al", "Al", "Al", "Ru", "Ru", "Ru", "Ru", "Al", "Al", "Al", "Al", "Ru", "Ru", "Ru", "Ru", "Al", "Al", "Al", "Al", "Ru", "Ru", "Ru", "Ru", "Al", "Al", "Al", "Al", "Ru", "Ru", "Ru", "Ru"], "positions_angstrom": [[-3.962, 3.962, 5.567], [-7.924, 3.962, 5.567], [0.0, 3.962, 5.567], [-1.981, 5.943, 5.5], [1.981, 1.981, 5.5], [-1.981, 1.981, 5.5], [-1.981, 5.943, 7.466], [1.981, 1.981, 7.466], [-1.981, 1.981, 7.466], [-3.962, 5.943, 7.494], [0.0, 1.981, 7.494], [-3.962, 1.981, 7.494], [-1.981, 3.962, 7.494], [-5.943, 3.962, 7.494], [1.981, 3.962, 7.494], [-3.962, 3.962, 9.465], [0.0, 0.0, 9.465], [0.0, 3.962, 9.465], [-1.981, 5.943, 9.465], [1.981, 1.981, 9.465], [-1.981, 1.981, 9.465], [-1.983, 5.943, 11.435], [1.972, 1.987, 11.432], [-1.976, 1.974, 11.432], [-3.971, 5.944, 11.464], [-0.002, 1.981, 11.436], [-3.957, 1.98, 11.465], [-1.982, 3.955, 11.465], [-5.946, 3.969, 11.464], [1.979, 3.962, 11.436], [-3.966, 3.962, 13.438], [0.012, -0.016, 13.426], [-0.02, 3.978, 13.427], [-1.987, 5.944, 13.401], [1.907, 2.05, 13.43], [-1.913, 1.909, 13.43], [-1.987, 5.943, 15.361], [1.982, 1.974, 15.364], [-1.993, 1.986, 15.364], [-3.976, 5.95, 15.338], [-0.007, 1.979, 15.604], [-3.959, 1.974, 15.332], [-1.978, 3.953, 15.333], [-5.955, 3.97, 15.339], [1.969, 3.96, 15.604], [1.456, 6.442, 18.331], [-1.54, 9.441, 18.341], [3.414, 8.449, 18.212], [-3.499, 7.436, 18.214], [1.939, 3.978, 18.127], [-1.012, 6.975, 18.235], [3.921, 5.962, 18.129], [0.926, 8.91, 18.234], [2.926, 4.972, 20.323], [-0.043, 7.943, 20.395], [4.91, 6.952, 20.324], [-2.025, 5.961, 20.364], [0.45, 5.454, 20.385], [-2.533, 8.437, 20.388], [2.445, 7.448, 20.384], [-0.537, 10.432, 20.388], [1.442, 6.457, 22.508], [-1.53, 9.428, 22.508], [3.423, 8.438, 22.508], [-3.511, 7.447, 22.508], [1.937, 3.98, 22.508], [-1.035, 6.952, 22.508], [3.918, 5.962, 22.508], [0.946, 8.933, 22.508], [2.928, 4.971, 24.613], [-0.044, 7.943, 24.613], [4.909, 6.952, 24.613], [-2.025, 5.962, 24.613], [0.451, 5.466, 24.613], [-2.52, 8.438, 24.613], [2.432, 7.447, 24.613], [-0.539, 10.419, 24.613]]}, "run_times": ["search of a film's placings with PET-MAD (77 atoms): 54 s on 16 vCPUs (AMD EPYC).", "r²SCAN+rVV10 relaxation of a slab, 5 runs (32 to 77 atoms): 49 to 115 s each on 16 vCPUs (AMD EPYC, Intel Xeon).", "r²SCAN+rVV10 levels of a slab (77 atoms): 46 s on 16 vCPUs (AMD EPYC)."]}